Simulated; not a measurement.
{"formula": "MgZrZn4", "space_group": "P6/mmm", "property": "relaxed structure and formation energy", "method": {"name": "r²SCAN", "program": "dft", "known_error": "On alloys and other crystals with few anions or none in our tests, it missed measured formation enthalpies by 0.05 eV per atom and volumes by 1.5% on average. Its competing phases and elements may have used one too. Put on one zero, their energies agreed within 0.13 meV per atom in nine of ten, but about one magnetic run in fifty ended in another state."}, "notes": ["A learned potential took the relaxation's first steps, and DFT finished it. No distortion of lower symmetry was looked for, except any that an order of spins or orbitals brings, so the crystal may be unstable against one.", "The hull is built from a list of measured and predicted phases of these elements, in the same method. Most of those were relaxed by a learned potential and then loosely by DFT, which in a few left the potential's cell as it was.", "In our tests the cohesive energies of 22 transition metals missed by 0.4 eV per atom on average, and a compound carries its elements' errors in proportion.", "The states at the Fermi level are averaged over about 0.1 eV.", "The formation energy is relative to hcp Mg, ω-Zr (lower in r²SCAN than its usual form) and hcp Zn.", "Our list of phases has no other structure of this formula, so none was compared."], "values": {"formation_energy_eV_per_atom": -0.294, "energy_above_hull_meV_per_atom": 0, "cohesive_energy_eV_per_atom": 2.51, "band_gap_eV": 0.0, "states_at_fermi_level_per_eV_per_atom": 0.3, "unenhanced_sommerfeld_coefficient_mJ_per_K2_per_mol_of_atoms": 0.71, "density_g_per_cm3": 6.22, "volume_Å3_per_atom": 16.77, "magnetic_order": "none", "dimensions_of_bonding": 3, "is_polar": false, "nearest_neighbours_Å": {"Zn–Zn": 2.49, "Zr–Zn": 2.89, "Mg–Zn": 2.99}, "neighbours": {"Mg": "12 Zn at 2.99 Å and 2 Zr at 3.11 Å", "Zr": "12 Zn at 2.89 Å and 2 Mg at 3.11 Å", "Zn": "4 Zn (3 at 2.49 and 1 at 2.93 Å), 3 Zr at 2.89 Å and 3 Mg at 2.99 Å"}, "lowest_mixture_of_other_formulas": [{"formula": "MgZn2", "space_group": "P6_3/mmc", "share_of_atoms": 0.5, "formation_energy_eV_per_atom": -0.165, "structure_is_from": "the Materials Project"}, {"formula": "ZrZn2", "space_group": "Fd-3m", "share_of_atoms": 0.5, "formation_energy_eV_per_atom": -0.374, "structure_is_from": "the Materials Project"}], "energy_above_that_mixture_meV_per_atom": -24}, "structure": {"cell": {"a": 4.32, "c": 6.224}, "sites": [["Mg", "1a", 0, 0, 0], ["Zr", "1b", 0, 0, 0.5], ["Zn", "4h", "1/3", "2/3", 0.2644]], "relaxed_in": "r²SCAN", "before_relaxation": {"source": "a guess, made by putting other elements into another crystal's structure, and relaxing or resizing it with learned potentials", "space_group": "P6/mmm", "cell": {"a": 4.296, "c": 6.23}, "sites": [["Mg", "1a", 0, 0, 0], ["Zr", "1b", 0, 0, 0.5], ["Zn", "4h", "1/3", "2/3", 0.2593]]}}, "notes_on_the_results": {"notes": ["The relaxed crystal is itself among the listed phases, one built by analogy with a form of PrMgZn₄.", "No lower state came from starting with parallel or opposed spins."]}, "run_times": {"relaxation_and_ground_state": ["The learned potential PET-MAD, first guess at the structure, which DFT may not use (6 atoms): 15 s on 4 vCPUs (AMD EPYC).", "r²SCAN single point, 9 runs: from 7 s (6 atoms, 384 k-points, light settings) to 20 s (12 atoms, 192 k-points, spin-polarised, light settings) on 4 vCPUs (AMD EPYC), summing to 93 s.", "r²SCAN single point (12 atoms, 256 k-points, spin-polarised, light settings): 10 s on 16 vCPUs (AMD EPYC).", "r²SCAN relaxation (6 atoms, 486 k-points, 6 steps): 12 s on 4 vCPUs (AMD EPYC).", "r²SCAN single point with band energies (6 atoms, 567 k-points, bands at 182 k-points): 17 s on 4 vCPUs (AMD EPYC).", "Together these used 12 vCPU-minutes."]}}